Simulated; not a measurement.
{"formula": "Al2SiO5", "space_group": "P-1", "property": "lattice thermal conductivity", "of": {"temperature_K": 300}, "method": {"name": "the phonons' Boltzmann equation with three-phonon, four-phonon and isotope scattering, and wave-like tunnelling between branches, on forces from r²SCAN", "program": "The DFT code, phono3py 4.13 and FourPhonon 1.3, with our own scripts for the force constants", "known_error": "In our test of r²SCAN near 300 K on 44 crystals that are bonded in three dimensions, it lay typically 13% above single crystals' measured values and 50% above polycrystals', and one in ten was off by a factor of 2."}, "notes": ["The crystal is taken as perfectly ordered, and any mixing of its elements on one kind of site, as in a solid solution, would usually lower the conductivity, and greatly if their masses differ widely.", "The conductivity is a mean over directions, for the perfect lattice as it is at 0 K, whether or not that survives to this temperature.", "The force constants were fitted to the forces in 142 randomly displaced supercells, with Born charges found by perturbation theory with r²SCAN.", "The strongest bonds set the cubic forces' share, which says little of a loosely held atom.", "The carriers' medians are weighted by the heat that each mode carries, and that of the free path needn't be the product of the other two. These medians follow whichever modes still carry the heat, so more scattering can raise them.", "Branches are counted from the lowest at each wavevector.", "The phonons' mesh has 175 wavevectors, and a listed mode's share of the heat is that of all its equivalent wavevectors together. The modes nearest Γ also stand for the longer waves that the mesh misses, so their shares, and those of the lowest frequencies, depend on the mesh.", "Tunnelling between branches is in the conductivity, and is left out of the shares of the heat and of the medians.", "The grains' walls are taken to scatter every phonon.", "Wavevectors q are in the reciprocal axes of the conventional cell.", "The remaining notes are on the crystal's structure and ground state.", "The gap in r²SCAN is typically 20 to 30% too narrow, by our tests."], "values": {"conductivity_W_per_m_K": 23, "conductivity_by_axis_W_per_m_K": {"a": 24, "b": 22, "c": 24}, "principal_conductivities_W_per_m_K": [22, 22, 27], "isotopically_pure_conductivity_W_per_m_K": 23, "conductivity_in_100_nm_grains_W_per_m_K": 12, "lattice_thermal_diffusivity_mm2_per_s": 8.5, "isochoric_heat_capacity_MJ_per_m3_K": 2.76, "heat_carriers": {"median_free_path_nm": 86, "median_speed_km_per_s": 5.9, "median_lifetime_ps": 14, "percent_of_heat_capacity_that_carries_half_the_heat": 0.71}, "frequency_below_which_heat_is_carried_cm-1": {"50%": 119, "90%": 238}, "percent_of_heat_by_frequency_cm-1": {"0 to 100": 34, "100 to 150": 32, "150 to 200": 17, "200 to 250": 8, "250 to 300": 3, "300 to 350": 2, "over 350": 5}, "percent_of_heat_by_branch": {"1": 20, "2": 36, "3": 22, "4": 5, "5": 4, "6": 2, "7 to 96": 12}, "modes_that_carry_the_most_heat": [{"branch": 2, "at": "q = (1/7, 0, 0)", "equivalent_wavevectors": 2, "frequency_cm-1": 60, "speed_km_per_s": 6.8, "lifetime_ps": 63, "percent_of_heat": 3.6}, {"branch": 2, "at": "q = (1/7, 1/5, 0)", "equivalent_wavevectors": 2, "frequency_cm-1": 79, "speed_km_per_s": 6.5, "lifetime_ps": 63, "percent_of_heat": 3.4}, {"branch": 3, "at": "q = (0, 1/5, 0)", "equivalent_wavevectors": 2, "frequency_cm-1": 103, "speed_km_per_s": 10, "lifetime_ps": 23, "percent_of_heat": 3.1}, {"branch": 2, "at": "q = (0, 0, 1/5)", "equivalent_wavevectors": 2, "frequency_cm-1": 60, "speed_km_per_s": 6.8, "lifetime_ps": 54, "percent_of_heat": 3.0}, {"branch": 2, "at": "q = (0, 1/5, 0)", "equivalent_wavevectors": 2, "frequency_cm-1": 59, "speed_km_per_s": 5.9, "lifetime_ps": 62, "percent_of_heat": 2.9}, {"branch": 1, "at": "q = (0, 0, 1/5)", "equivalent_wavevectors": 2, "frequency_cm-1": 52, "speed_km_per_s": 5.8, "lifetime_ps": 56, "percent_of_heat": 2.4}, {"branch": 3, "at": "q = (1/7, 0, −1/5)", "equivalent_wavevectors": 2, "frequency_cm-1": 134, "speed_km_per_s": 11, "lifetime_ps": 19, "percent_of_heat": 2.4}, {"branch": 3, "at": "q = (1/7, 0, 0)", "equivalent_wavevectors": 2, "frequency_cm-1": 88, "speed_km_per_s": 9.9, "lifetime_ps": 20, "percent_of_heat": 2.4}], "heat_capacity_weighted_anharmonic_linewidth_percent_of_frequency": 0.77, "cubic_forces_at_classical_thermal_displacements_percent_of_harmonic": 11, "four_phonon_percent_of_heat_carrying_phonons_scattering": 2, "tunnelling_percent_of_conductivity": 4}, "measured": ["Measured: thermal conductivity 14.16 W/(m K) (kyanite, 293 K).", "Measured: thermal conductivity 17.4 W/(m K) (kyanite, polycrystal, 298 K).", "Measured: thermal conductivity 14.2 W/(m K) (kyanite, polycrystal, 298 K).", "Measured: thermal conductivity 14.18 W/(m K) (kyanite, 295 K).", "Measured: thermal conductivity 14.1 W/(m K) (kyanite, 298 K, mean over directions, natural)."], "structure": {"cell": {"a": 5.572, "b": 7.126, "c": 7.851, "alpha": 74, "beta": 89.98, "gamma": 78.88}, "sites": [["Al", "2i", 0.042, 0.3246, 0.296], ["Al", "2i", 0.1405, 0.9004, 0.3864], ["Al", "2i", 0.3357, 0.1115, 0.083], ["Al", "2i", 0.4504, 0.7028, 0.6988], ["Si", "2i", 0.2065, 0.7037, 0.065], ["Si", "2i", 0.3106, 0.2912, 0.6684], ["O", "2i", 0.0344, 0.2911, 0.0533], ["O", "2i", 0.0711, 0.2823, 0.5547], ["O", "2i", 0.1392, 0.8785, 0.6307], ["O", "2i", 0.1669, 0.8914, 0.1524], ["O", "2i", 0.2558, 0.4983, 0.2309], ["O", "2i", 0.2555, 0.501, 0.7249], ["O", "2i", 0.3192, 0.1223, 0.3151], ["O", "2i", 0.3711, 0.1094, 0.8532], ["O", "2i", 0.4352, 0.7167, 0.9354], ["O", "2i", 0.4549, 0.7249, 0.4546]], "relaxed_in": "r²SCAN", "starting_structure": "a measured one from the Crystallography Open Database"}, "ground_state": {"method": "r²SCAN", "program": "dft", "energy_above_hull_meV_per_atom": 0, "magnetic_order": "none"}, "notes_on_the_results": {"notes": ["The direction of the lowest principal value lies 42° from the normal to a and c.", "The conductivity would be 2% higher without four-phonon scattering, and unchanged in the relaxation-time approximation.", "Our own correction for the longest sound waves, which phono3py's mesh samples poorly, gives 19% of the conductivity.", "Tunnelling isn't calculated again for the mean values without four-phonon scattering, with one isotope of each element and in grains, but is held at 0.84 W/(m K).", "A separate calculation of its harmonic spectrum, by frozen waves, found no imaginary mode at its own wavevectors."]}, "run_times": {"this_property": ["Drawing of randomly displaced supercells: 6 s on 4 vCPUs (AMD EPYC).", "r²SCAN single point, 146 runs: from 6 s (96 atoms, 4 k-points) to 31 s (160 atoms, 2×2×2 k-mesh) on 16 vCPUs (AMD EPYC), summing to 31 min.", "r²SCAN DFPT permittivity and Born charges with their ground state (32 atoms, 36 k-points, further k-points of its own for the field's response): 20 s on 16 vCPUs (AMD EPYC).", "phono3py and FourPhonon, phonon Boltzmann transport with three-phonon scattering and randomly sampled four-phonon processes, after a fit of force constants to given forces (32 atoms, 175 three-phonon q-points): 19 min on 32 vCPUs (AMD EPYC).", "Together these used 19 vCPU-hours."]}}